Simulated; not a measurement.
{"material": "AlN with In on 25% of the cation sites, with the dopants in quasi-random arrangement 4, stress-free", "series": ["AlN with 12 In on cation sites, in a cell of 48 formula units, stress-free: the dopants' arrangement changes", "AlN with 12 X on cation sites, in a cell of 48 formula units, with the dopants in quasi-random arrangement 4, stress-free: the element X changes", "AlN with n In on cation sites, in a cell of 48 formula units, with the dopants in quasi-random arrangement 4, stress-free: the number n changes"], "method": "Plane-wave PAW DFT in our DFT code, with static nuclei, in a neutral periodic cell of 48 formula units, Al36In12N48. Structures were searched with the learned potential PET-MAD, which also proposed the steps, and relaxed on r²SCAN+rVV10's forces at the k-point (¼, ¼, ¼). Values in r²SCAN, PBEsol and LDA are each relaxed again in that functional, on its own lattice, and HSE06's are single points on the r²SCAN+rVV10 structures. Energies, gaps and charges are taken on four k-points that include Γ, after a search for lower electronic states, which also tries spin in the main method, and in the others if the gap is narrow. A gap is between the last filled and the first empty level there, a defect's included. The smooth cutoff is centred at 570 eV, or 510 eV in HSE06. The cell's size and c/a are free, and it keeps its hexagonal shape. The cations are in one fixed quasi-random arrangement. Coordinations are Hoppe's effective ones, with their weighted bond lengths. The dopants' and vacancies' sites aren't searched again in the reversed state, so it can differ in energy. Uniform reversal is a climbing elastic band on which the columns of atoms along c are held in step. The atoms are otherwise free. A barrier is its top over the starting state. That top wasn't tested for a second unstable direction, so a lower way may lie beside it. The polarisation is half the charge that a reversal moves along c, by Berry phases. Those phases, and the images' and the reversed state's energies, are at (¼, ¼, ¼). The steepest slope is the field along c at which the band's own path would run downhill throughout. Nothing is relaxed in a field, so it only estimates the intrinsic coercive field. Real films switch by nuclei and moving walls, at lower fields. The free path holds no atoms, and its barrier depends on the cell's size. It was searched with PET-MAD, on which its way between the saddles rests. The other methods have only the saddle that is highest in the main one.", "known_errors": ["The checks against measurements give mean differences, for r²SCAN+rVV10 unless another method is named. Our marks were set beforehand. A value's is in brackets, and changes between compositions or stresses have to be within 50% of their size, with 80% going the right way.", "The polarisation, against the remanent one of AlScN, AlBN, AlYN, AlGdN, GaScN and ZnMgO films: 7% off on 15 values (mark 10%); the changes are 37% off; 6 of 6 go the right way. This met our marks.", "The steepest slope of a uniform reversal's energy against its polarisation, in stress-free cells, against alloy films' coercive fields: 4.0 times as large on 9 values (mark 50%). This missed our marks. In clamped AlScN it's 6 times. Films switch by nuclei and moving walls.", "That slope's relative changes, against those of coercive fields: the changes are 39% off; 12 of 14 go the right way. This met our marks.", "Barriers have no measured values. Other dopants weren't checked, nor the effects of vacancies.", "VASP's r²SCAN+rVV10 differs by 1% on 6 barriers (of 228 meV per formula unit on average).", "In undoped crystals, on 24 barriers (of 409 meV per formula unit on average), the differences from the RPA are 3% for r²SCAN+rVV10, 4% for r²SCAN, 8% for PBEsol, 4% for LDA and 2% for HSE06.", "The free path is searched twice, the second time harder, and the lower sound one is kept. ", "Our DFT code warns that the Berry phases' mesh is coarse, but 2×2×4 k-points changed 7 polarisations by 0.2% at most.", "Another quasi-random arrangement of the dopants changed 12 uniform barriers by 4% on average, and 19 meV per formula unit at most."], "starting_state": {"r²SCAN+rVV10": {"a_A": 3.208, "c_A": 5.16, "c_over_a": 1.609, "mean_u": 0.3806, "least_and_most_buckling_of_a_column_A": [0.42, 0.72], "volume_per_cation_site_A3": 22.99, "by_element": {"Al": {"coordination": 4.0, "bond_A": 1.904, "bader_charge_e": 2.5}, "In": {"coordination": 4.0, "bond_A": 2.121, "bader_charge_e": 1.55}, "N": {"coordination": 3.7, "bond_A": 1.934, "bader_charge_e": -2.26}}}, "gap_eV": {"r²SCAN+rVV10": 2.88, "HSE06": 3.66}}, "uniform_reversal": {"by the layered hexagonal structure": {"motion": "Each buckled layer flattens, and buckles the other way.", "barrier_meV_per_formula_unit": {"r²SCAN+rVV10": 326.8, "r²SCAN": 336.0, "PBEsol": 296.3, "LDA": 302.1, "HSE06": 329.1}, "polarisation_uC_per_cm2": {"r²SCAN+rVV10": 127.6, "r²SCAN": 127.2, "PBEsol": 127.3, "LDA": 129.5}, "steepest_slope_as_a_field_there_and_back_MV_per_cm": {"r²SCAN+rVV10": [35.9, 36.4], "r²SCAN": [36.7, 37.1], "PBEsol": [32.8, 33.3], "LDA": [33.8, 34.3]}, "reversed_state's_energy_meV_per_formula_unit": {"r²SCAN+rVV10": -2.8, "r²SCAN": -2.8, "PBEsol": -2.3, "LDA": -2.3}, "r²SCAN+rVV10": {"anions'_mean_travel_against_the_cations_A": 1.233, "effective_charge_of_an_anion_over_that_travel_e": -2.97, "images": {"charge_switched_uC_per_cm2": [0.0, 7.5, 17.8, 32.5, 54.0, 84.8, 128.1, 170.1, 201.2, 222.9, 237.5, 247.7, 255.2], "energy_meV_per_formula_unit": [0.0, 20.1, 71.6, 144.1, 227.3, 298.2, 327.3, 299.9, 228.0, 142.8, 69.2, 17.5, -2.8], "largest_force_left_eV_per_A": 0.03}}, "top": {"r²SCAN+rVV10": {"a_A": 3.39, "c_A": 4.414, "c_over_a": 1.302, "mean_u": 0.5004, "least_and_most_buckling_of_a_column_A": [0.0, 0.0], "volume_per_cation_site_A3": 21.96, "by_element": {"Al": {"coordination": 4.2, "bond_A": 1.951, "bader_charge_e": 2.51}, "In": {"coordination": 4.6, "bond_A": 2.154, "bader_charge_e": 1.64}, "N": {"coordination": 4.1, "bond_A": 1.986, "bader_charge_e": -2.3}}}, "gap_eV": {"r²SCAN+rVV10": 2.25, "HSE06": 3.0}}}}, "lowest_free_path_found": {"search": "PET-MAD relaxed 10 paths, towards 1 reversed state. The one that was kept, by its r²SCAN+rVV10 top, began as the route by the layered hexagonal structure, taken by single columns. It has 20 high summits in PET-MAD, of which r²SCAN+rVV10 refined 1.", "barrier_meV_per_formula_unit": {"r²SCAN+rVV10": 93.3, "r²SCAN": 88.5, "PBEsol": 90.2, "LDA": 94.6, "HSE06": 87.9}, "r²SCAN+rVV10": {"barrier_eV_per_cell": 4.48, "barrier_over_the_lowest_uniform_one": 0.29, "columns_at_the_top": {"under a fifth of the way": 16, "on their way": 1, "over four fifths of the way": 7}}, "top": {"r²SCAN+rVV10": {"a_A": 3.221, "c_A": 5.231, "c_over_a": 1.624, "mean_u": 0.4583, "least_and_most_buckling_of_a_column_A": [-0.72, 0.74], "volume_per_cation_site_A3": 23.49, "by_element": {"Al": {"coordination": 3.9, "bond_A": 1.899, "bader_charge_e": 2.5}, "In": {"coordination": 3.9, "bond_A": 2.121, "bader_charge_e": 1.56}, "N": {"coordination": 3.7, "bond_A": 1.929, "bader_charge_e": -2.26}}}, "gap_eV": {"r²SCAN+rVV10": 2.38, "HSE06": 3.16}}}, "changes": {"from": "AlN with In on 25% of the cation sites, stress-free", "the barrier to uniform reversal by the layered hexagonal structure, in meV per formula unit": {"r²SCAN+rVV10": -4.5, "r²SCAN": -4.5, "PBEsol": -4.0, "LDA": -4.0, "HSE06": -4.3, "methods_agree_on_the_sign": "yes"}, "the barrier on the lowest free path found, in meV per formula unit": {"r²SCAN+rVV10": -3.9, "r²SCAN": -5.1, "PBEsol": -3.5, "LDA": -3.9, "HSE06": -5.8, "methods_agree_on_the_sign": "yes"}, "the polarisation that reverses by the layered hexagonal structure, in μC/cm²": {"r²SCAN+rVV10": -0.1, "r²SCAN": -0.1, "PBEsol": -0.1, "LDA": -0.1, "methods_agree_on_the_sign": "too close to tell"}}, "r²SCAN+rVV10_structure_at_the_top_by_the_layered_hexagonal_structure": {"cell_A": [[10.169, 0.0, 0.0], [0.0, 11.742, 0.0], [0.0, 0.0, 8.827]], "fractional_positions": {"Al": "0.0010 0.9997 0.9579; 0.1597 0.2519 0.9676; 0.0064 0.1659 0.2145; 0.1629 0.4189 0.2215; 0.0039 0.9987 0.4824; 0.0035 0.1654 0.7252; 0.1638 0.4187 0.7191; 0.0021 0.5014 0.9665; 0.1608 0.7504 0.9640; 0.0082 0.6626 0.2216; 0.1619 0.9143 0.2293; 0.0041 0.5046 0.4738; 0.1629 0.7501 0.4768; 0.0043 0.6644 0.7187; 0.1631 0.9134 0.7131; 0.3226 0.1678 0.2258; 0.4889 0.4174 0.2293; 0.3264 0.9972 0.4774; 0.4904 0.2534 0.4719; 0.3259 0.1664 0.7158; 0.4909 0.4206 0.7122; 0.4977 0.7507 0.9537; 0.3235 0.6678 0.2312; 0.3264 0.5057 0.4725; 0.4945 0.7480 0.4857; 0.3275 0.6697 0.7104; 0.4968 0.9124 0.7181; 0.6747 0.9925 0.9612; 0.8482 0.2499 0.9657; 0.8479 0.4143 0.2204; 0.8430 0.2526 0.4736; 0.8451 0.4173 0.7196; 0.8418 0.7493 0.9547; 0.8416 0.7473 0.4844; 0.6683 0.6709 0.7186; 0.8406 0.9116 0.7215", "In": "0.1616 0.2521 0.4714; 0.3245 0.9939 0.9673; 0.4969 0.2471 0.9696; 0.3231 0.5101 0.9701; 0.4898 0.9124 0.2203; 0.6703 0.1777 0.2196; 0.6689 0.9975 0.4713; 0.6692 0.1703 0.7187; 0.6753 0.5008 0.9679; 0.6676 0.6644 0.2204; 0.8478 0.9126 0.2177; 0.6705 0.4966 0.4721", "N": "0.0175 0.0090 0.2202; 0.1639 0.2544 0.2123; 0.9867 0.1558 0.4752; 0.1645 0.4310 0.4721; 0.0034 0.0012 0.7208; 0.1643 0.2526 0.7275; 0.0036 0.1617 0.9647; 0.1519 0.4116 0.9688; 0.0040 0.5029 0.2199; 0.1641 0.7508 0.2285; 0.0016 0.6651 0.4759; 0.1631 0.9139 0.4767; 0.0031 0.5030 0.7207; 0.1639 0.7501 0.7129; 0.0042 0.6636 0.9645; 0.1469 0.9057 0.9664; 0.3135 0.0062 0.2348; 0.4780 0.2564 0.2344; 0.3400 0.1577 0.4742; 0.4806 0.4158 0.4710; 0.3277 0.9989 0.7108; 0.4813 0.2581 0.7071; 0.3150 0.1700 0.9680; 0.4960 0.4213 0.9709; 0.3258 0.5045 0.2328; 0.4840 0.7368 0.2224; 0.3289 0.6694 0.4766; 0.4840 0.9089 0.4859; 0.3275 0.5047 0.7097; 0.4950 0.7454 0.7172; 0.3282 0.6879 0.9652; 0.5109 0.9108 0.9530; 0.6683 0.9976 0.2056; 0.8571 0.2566 0.2166; 0.6686 0.1873 0.4701; 0.8562 0.4111 0.4717; 0.6692 0.9841 0.7268; 0.8529 0.2581 0.7232; 0.6870 0.1601 0.9672; 0.8528 0.4103 0.9687; 0.6696 0.4777 0.2236; 0.8512 0.7373 0.2173; 0.6687 0.6837 0.4877; 0.8521 0.9072 0.4862; 0.6693 0.4971 0.7172; 0.8412 0.7457 0.7224; 0.6689 0.6837 0.9520; 0.8410 0.9136 0.9537"}}, "run_times": ["one route's r²SCAN+rVV10 relaxations and elastic bands in our DFT code, with starts and steps from PET-MAD (96 atoms): 558 s on 8 vCPUs (Intel Xeon).", "a search for paths with PET-MAD, and its r²SCAN+rVV10 saddles in our DFT code, 2 runs (96 atoms): 4,563 to 15,404 s each on 8 vCPUs (Intel Xeon).", "r²SCAN+rVV10 single points in our DFT code, with a search for lower electronic states and Bader charges (96 atoms): 393 s on 8 vCPUs (Intel Xeon).", "the phases, bands and saddle relaxed again in r²SCAN, in our DFT code, with steps from PET-MAD (96 atoms): 334 s on 8 vCPUs (Intel Xeon).", "r²SCAN single points in our DFT code, with a search for lower electronic states (96 atoms): 99 s on 8 vCPUs (Intel Xeon).", "the phases, bands and saddle relaxed again in PBEsol, in our DFT code, with steps from PET-MAD (96 atoms): 342 s on 8 vCPUs (AMD EPYC).", "PBEsol single points in our DFT code, with a search for lower electronic states (96 atoms): 202 s on 8 vCPUs (Intel Xeon).", "the phases, bands and saddle relaxed again in LDA, in our DFT code, with steps from PET-MAD (96 atoms): 213 s on 8 vCPUs (AMD EPYC).", "LDA single points in our DFT code, with a search for lower electronic states (96 atoms): 198 s on 8 vCPUs (Intel Xeon).", "HSE06 single points in our DFT code, with a search for lower electronic states (96 atoms): 2,136 s on 16 vCPUs (Intel Xeon).", "r²SCAN+rVV10 single points in our DFT code, with a search for lower electronic states and Berry phases (96 atoms): 255 s on 8 vCPUs (Intel Xeon).", "r²SCAN single points in our DFT code, with a search for lower electronic states and Berry phases (96 atoms): 203 s on 8 vCPUs (Intel Xeon).", "PBEsol single points in our DFT code, with a search for lower electronic states and Berry phases (96 atoms): 72 s on 8 vCPUs (AMD EPYC).", "LDA single points in our DFT code, with a search for lower electronic states and Berry phases (96 atoms): 103 s on 8 vCPUs (Intel Xeon)."]}